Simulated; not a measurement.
{"formula": "YGaS3", "space_group": "Ama2", "property": "point defect", "of": {"defect": "N on S's site", "site": ["S", "4b", 0.25, 0.2822, 0.2301]}, "method": {"name": "r²SCAN+rVV10 supercell at one k-point, searched from several starting structures in PBEsol, corrected for its size, and set against HSE06's band edges", "program": "VASP 6.6.1, with our DFT code for the band edges and the permittivity, and pydefect 0.10.1 for the correction", "known_error": "Twenty-four acceptors' levels were 0.26 eV from measured ones on average, and mostly too deep, and localised holes were up to 0.8 eV too deep; formation energies were 0.5 eV off for Schottky and Frenkel pairs, nearly all in halides, and a like calculation of neutral oxygen vacancies was 0.8 eV off."}, "notes": ["Charges from +3 to −1 were calculated, in a supercell of 50 atoms whose images lie 10.0 Å apart. There, at one mean-value k-point, away from Γ, VASP relaxed 19 defect structures with PBEsol, and then, with r²SCAN+rVV10, the best at each charge that the defect held. A relaxation stops, often at its first step in the second functional, once it is predicted to gain under 4 meV more in the first or 8 meV in the second, and that gain is counted. One that runs out of steps may have up to 50 meV left. The size correction (after Kumagai and Oba) uses a static permittivity of 5.8 to 11.4 by axis. Of three sites it is on the one that is lowest at a charge of −1, by 0.25 and 1.01 eV in PBEsol. Its other charges were started only there, and on another site its levels may differ.", "The remaining notes are on the crystal's structure and ground state.", "The gap in r²SCAN+rVV10 is typically 20 to 30% too narrow, by our tests."], "caution": "Some of these results are doubtful; see the notes after them.", "structure": {"cell": {"a": 3.861, "b": 20.722, "c": 6.328}, "sites": [["Y", "4b", 0.25, 0.1698, 0], ["Ga", "4b", 0.25, 0.3834, 0.0646], ["S", "4b", 0.25, 0.0713, 0.7063], ["S", "4b", 0.25, 0.2822, 0.2301], ["S", "4b", 0.25, 0.39, 0.7133]], "relaxed_in": "r²SCAN+rVV10", "starting_structure": "a calculated one from the Alexandria database"}, "values": {"host_band_gap_eV": 2.85, "stable_charges": [3, 0, -1], "further_charges_may_be_stable": true, "transition_levels": [{"charges": "+3/0", "above_valence_band_eV": null, "below_conduction_band_eV": null}, {"charges": "0/-1", "above_valence_band_eV": 0.74, "below_conduction_band_eV": 2.1, "kind": "hole localised at the defect"}], "formation_energy_with_fermi_level_at_valence_band_top_eV": {"+3": 1.84, "+2": 2.1, "+1": 2.7, "0": 2.43, "-1": 3.17}, "formation_energy_with_fermi_level_in_mid_gap_eV": 1.75, "growth_for_these_energies": {"favours_the_defect": "most", "chemical_potentials_from_elements_at_0_K_eV": {"N": -1.03, "S": -0.98}, "in_equilibrium_with": ["the phases into which the crystal would decompose, in its place", "N₂ gas at 1000 K and 1 bar", "solid Ga₂S₃ from the Materials Project", "solid GaS from the Materials Project"]}, "unpaired_electrons": {"+3": 0, "0": 1, "-1": 0}, "capture_of_a_carrier": {"charge_before": 0, "captures": "electron", "zero_phonon_line_eV": 2.1, "relaxation_energy_eV": 0.63, "mean_phonon_energy_meV": 25, "huang_rhys_factor": 24.9, "classical_barrier_to_nonradiative_capture_eV": 0.85, "emission_peak_if_radiative_eV": 1.47, "emission_width_at_300_K_eV": 0.44}}, "ground_state": {"method": "r²SCAN+rVV10", "program": "our DFT code", "energy_above_hull_meV_per_atom": 63, "magnetic_order": "none"}, "notes_on_the_results": {"notes": ["Aligned by the mean electrostatic potential, HSE06's valence-band top lies 0.38 eV below r²SCAN+rVV10's, and its conduction-band bottom 0.24 eV above r²SCAN+rVV10's, whose gap is 2.22 eV with the supercell's settings. Unless it is said below, a deep level stays put while those edges move, so its depth changes by that edge's shift.", "The level (+3/0) isn't settled, since if the localised hole comes out too deep, it comes out too near the valence band. The crossing (+3/−1) doesn't depend on that, and lies 0.33 eV above the valence-band top. At the level (0/−1) the hole is localised on a single S (one with 2 Ga and 1 Y neighbours). Its energy is taken from the orbital that it empties, in the distorted cell with that orbital filled, since r²SCAN would spread it out, and moves with the valence-band top from r²SCAN to HSE06.", "At a charge of −1, it has 1 Ga at 1.96 Å and 3 Y at 2.26 to 2.31 Å, where S had 1 Ga at 2.34 Å and 3 Y at 2.76 Å, and one Y atom has moved 0.7 Å towards the defect's site. At a charge of +3, it has 1 S at 1.58 Å, 1 Ga at 2.00 Å and 1 Y at 2.43 Å, where S had 1 Ga at 2.34 Å and 3 Y at 2.76 Å (of which 2 Y are now 4.41 to 5.93 Å away), and lies 3.1 Å off the site, and one Ga atom has moved 1.3 Å away from the defect's site. At a charge of 0 the defect has the localised hole. 67% of its orbital is on one S. The S's 2 bonds to Ga, of 2.28 Å, lengthen by 0.09 Å, and its bond to Y, of 3.18 Å, lengthens by 0.64 Å. The S moves 0.27 Å relative to those neighbours. Farther out, one S at 5.11 Å moves most, by 0.62 Å outwards.", "At a charge of +1 it or the atoms near it can rearrange, but the best such structure that was found misses being stable by 0.47 eV where it comes nearest: it has 1 S at 1.81 Å, 1 Ga at 1.90 Å and 2 Y at 2.25 to 2.78 Å, where S had 1 Ga at 2.34 Å and 3 Y at 2.76 Å (of which 1 Y is now 4.54 Å away), and lies 1.6 Å off the site.", "These energies put the crystal 63 meV per atom above its competing phases of other formulas, so it is taken as level with them, which narrows the chemical potentials' range or fixes them.", "At a charge of 0 the defect can capture an electron from the conduction-band bottom, which frees 2.10 eV. The atoms then move, by 8.6 amu^½ Å in mass-weighted distance, and give 0.63 eV to phonons, so the emission peaks at 1.47 eV. Of that relaxation, 0.16 eV is the correction for the cell's size, mostly for the ions' polarisation beyond it. The motion and its forces are only those within the cell. By the forces that set off that motion, the phonons' mean energy is 25 meV, and so the Huang–Rhys factor is 25. That makes the band 0.30 eV wide at half its height in the cold, and 0.44 eV at 300 K. The two states' parabolas cross 0.85 eV up, which is the classical barrier to capture without light. Any error in HSE06's gap passes into these energies. Stiff modes rule the phonons' mean energy, so the Huang–Rhys factor is a lower bound. In our tests in GaN, this method's emission peaks were 0.15 to 0.9 eV too low.", "These numbers aren't settled, and are only for information. Counted from the valence-band top, the runs put the level (+3/0) at 0.20 eV.", "N₂ is taken as no richer than at 1000 K and 1 bar, and all else is at 0 K. No growth is in equilibrium with so unstable a crystal. Its own atoms' chemical potentials are on average 0.06 eV higher than those that are used, and one element's may be many times that, which would shift the formation energies, but not the levels.", "At a charge of +3 it has moved so far that it is really an interstitial beside a vacancy. Only the nearest neighbours are listed, so longer bonds may be left out. HSE06 often makes so wide a gap too narrow, by a few tenths of an eV or, in the widest, by over 2 eV, so levels may lie further from one edge or both than is given, and one just inside the true gap may be missed. The edges' error also passes into the formation energies of charged states, and of those with a shallow or localised carrier."]}, "run_times": {"this_property": ["Our DFT code, r²SCAN single point, 2 runs (10 atoms): 8 s (36 k-points) and 15 s (144 k-points) on 4 vCPUs (AMD EPYC).", "Our DFT code, r²SCAN single point with band energies, 2 runs (10 atoms, 36 k-points): 12 s (bands at 9 k-points) and 25 s (bands at 61 k-points) on 4 vCPUs (AMD EPYC).", "Our DFT code, HSE06 single point with band energies (10 atoms, 36 k-points, bands at 1 k-point): 29 s on 16 vCPUs (AMD EPYC).", "Our DFT code, r²SCAN single point with band energies (10 atoms, 72 k-points, bands at 4 k-points): 17 s on 4 vCPUs (Intel Xeon).", "Our DFT code, r²SCAN DFPT Γ-point phonons, permittivity and Born charges with their ground state (10 atoms, 60 k-points, further k-points of its own for the field's response): 22 s on 16 vCPUs (AMD EPYC).", "pydefect, finite-size charge corrections, 27 runs: 2 to 4 s each on 4 vCPUs (AMD EPYC), summing to 67 s.", "Its runs, timed or not, include those on the perfect crystal, and any on an element, but not those behind its hull of competing phases."]}}